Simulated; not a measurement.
{"formula": "C10H16O4S2", "space_group": "P-1", "property": "Bader charges", "method": {"name": "r²SCAN+rVV10, with Bader's analysis of the density", "program": "our DFT code", "known_error": "In our tests on over 100 crystals, our DFT code's and VASP's mean charges of an element differed by 0.01 e in the median, and by about 0.3 e at most, in perchlorates, where our DFT code's match a calculation with all the electrons."}, "notes": ["Sites are numbered by element in the order of the structure's list, and are given only where an element's atoms differ by 0.05 e or more.", "A Bader charge is not an oxidation state: in a salt it's usually smaller, and in an alloy it also counts how the atoms share the space.", "Our own script averages the atoms' charges, and gives any maximum of the density on a bond between two like atoms of a non-metal or metalloid to those atoms.", "The remaining notes are on the crystal's structure and ground state.", "In a crystal of molecules, the gap in r²SCAN+rVV10 was typically 35 to 45% narrower than by G₀W₀ in our tests."], "values": {"mean_charges_e": {"C": 0.37, "H": 0.06, "O": -1.19, "S": 0.03}, "charges_of_unlike_sites_e": {"C1": -0.09, "C2": 0.03, "C3": -0.12, "C4": 0.41, "C5": 1.63, "H1": 0.11, "H2": 0.05, "H3": 0.04, "H4": 0.06, "H5": 0.02, "H6": 0.1, "H7": 0.05, "H8": 0.06, "O1": -1.15, "O2": -1.24}, "mean_basin_volumes_Å3": {"C": 7.7, "H": 5.9, "O": 15.3, "S": 25.0}}, "structure": {"cell": {"a": 5.231, "b": 6.671, "c": 8.869, "alpha": 72.28, "beta": 74.31, "gamma": 84.94}, "sites": [["C", "2i", 0.1317, 0.4504, 0.2368], ["C", "2i", 0.168, 0.5482, 0.6954], ["C", "2i", 0.1623, 0.8939, 0.1501], ["C", "2i", 0.2687, 0.7517, 0.5666], ["C", "2i", 0.2992, 0.8829, 0.2807], ["H", "2i", 0.0529, 0.1008, 0.8047], ["H", "2i", 0.1942, 0.3186, 0.1858], ["H", "2i", 0.2324, 0.4332, 0.3331], ["H", "2i", 0.2098, 0.8885, 0.6116], ["H", "2i", 0.2284, 0.4173, 0.6431], ["H", "2i", 0.2308, 0.0333, 0.0472], ["H", "2i", 0.2646, 0.525, 0.7946], ["H", "2i", 0.4844, 0.7529, 0.5221], ["O", "2i", 0.1545, 0.7769, 0.4293], ["O", "2i", 0.4844, 0.043, 0.7439], ["S", "2i", 0.2636, 0.6752, 0.0643]], "relaxed_in": "r²SCAN+rVV10", "starting_structure": "a measured one from the Crystallography Open Database"}, "ground_state": {"method": "r²SCAN+rVV10", "program": "our DFT code", "energy_above_hull_meV_per_atom": 146, "magnetic_order": "none"}, "notes_on_the_results": {"notes": ["The remaining notes are on the crystal's structure and ground state.", "Its volume ends 6% smaller than in the measured structure from which it began. The calculation leaves out thermal and zero-point expansion."]}, "run_times": {"this_property": ["Our DFT code, r²SCAN+rVV10 single point with Bader charges (32 atoms, 160 k-points): 16 s on 16 vCPUs (AMD EPYC)."]}}